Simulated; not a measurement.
{"formula": "Pr3Os4Ge13", "space_group": "Pm-3n", "property": "relaxed structure and formation energy", "method": {"name": "r²SCAN", "program": "our DFT code", "known_error": "On compounds of trivalent lanthanides with 4f in the core in our tests, it missed measured volumes by 1.5% and five formation enthalpies by 0.1 eV per atom on average. Its competing phases and elements may have used any of our builds. Put on one zero, their energies agreed within 0.13 meV per atom in nine of ten, but about one magnetic run in fifty ended in another state."}, "notes": ["A learned potential took the relaxation's first steps, and DFT finished it. No distortion of lower symmetry was looked for, except any that an order of spins or orbitals brings, so the crystal may be unstable against one.", "The values with spin–orbit coupling rest on a further run, with no atom moved. All the others leave it out. The coupling's change in the states at the Fermi level is from a coarse mesh of k-points, which in our tests left it up to 0.06 per eV per atom off.", "The hull is built from a list of measured and predicted phases of these elements, in the same method. Most of those were relaxed by a learned potential and then loosely by DFT, which in a few left the potential's cell as it was.", "The states at the Fermi level are averaged over about 0.1 eV.", "A label such as Ge1 counts that element's sites, in the structure's order.", "The formation energy is relative to double hcp Pr, hcp Os and diamond Ge.", "Our list of phases has no other structure of this formula, so none was compared.", "Pr is calculated as trivalent, with its 4f electrons held in the core, so their moment and levels are left out. Its PAW file is pslibrary's, regenerated with an added f projector that was set by agreement with VASP.", "Holding 4f in the core leaves false steps in formation energy from one lanthanide to the next. The energy above the hull mostly cancels these steps. A frozen 4f shell overstates the lanthanides' contraction.", "Its values with spin–orbit coupling are our DFT code's without it, plus the changes that VASP finds in r²SCAN, since our DFT code can't add it with our PAW files that hold 4f electrons in the core."], "structure": {"cell": {"a": 9.151}, "sites": [["Pr", "6c", 0.25, 0, 0.5], ["Os", "8e", 0.25, 0.25, 0.25], ["Ge", "2a", 0, 0, 0], ["Ge", "24k", 0, 0.1443, 0.2897]], "relaxed_in": "r²SCAN", "before_relaxation": {"source": "a calculated one from the Materials Project", "space_group": "Pm-3n", "cell": {"a": 9.185}, "sites": [["Pr", "6c", 0.25, 0, 0.5], ["Os", "8e", 0.25, 0.25, 0.25], ["Ge", "2a", 0, 0, 0], ["Ge", "24k", 0, 0.1458, 0.2955]]}}, "values": {"formation_energy_eV_per_atom": -0.308, "energy_above_hull_meV_per_atom": 81, "band_gap_eV": 0.0, "states_at_fermi_level_per_eV_per_atom": 0.43, "unenhanced_sommerfeld_coefficient_mJ_per_K2_per_mol_of_atoms": 1.01, "density_g_per_cm3": 9.22, "volume_Å3_per_atom": 19.16, "magnetic_order_without_4f_moments": "none", "formation_energy_with_spin_orbit_eV_per_atom": -0.308, "band_gap_with_spin_orbit_eV": 0.0, "states_at_fermi_level_with_spin_orbit_per_eV_per_atom": 0.49, "dimensions_of_bonding": 3, "is_polar": false, "nearest_neighbours_Å": {"Os–Ge": 2.51, "Ge–Ge": 2.64, "Pr–Os": 3.24}, "neighbours": {"Pr": "4 Os at 3.24 Å and 12 Ge (8 at 3.27 and 4 at 3.28 Å)", "Os": "6 Ge at 2.51 Å and 3 Pr at 3.24 Å", "Ge1": "12 Ge at 2.96 Å [icosahedron]", "Ge2": "2 Os at 2.51 Å, 8 Ge (1 at 2.64 and 7 at 2.96 to 3.34 Å) and 3 Pr (2 at 3.27 and 1 at 3.28 Å)"}, "lowest_mixture_of_other_formulas": [{"formula": "PrOsGe3", "space_group": "I4mm", "share_of_atoms": 0.75, "formation_energy_eV_per_atom": -0.508, "structure_is_by_analogy": true}, {"formula": "OsGe2", "space_group": "C2/m", "share_of_atoms": 0.15, "formation_energy_eV_per_atom": -0.057, "structure_is_from": "the Materials Project"}, {"formula": "Ge", "share_of_atoms": 0.1}], "energy_above_that_mixture_meV_per_atom": 81}, "notes_on_the_results": {"notes": ["The relaxed crystal is itself among the listed phases, one from the Materials Project, and the Materials Project or the COD lists a sample in its space group.", "No lower state came from starting with parallel or opposed spins."]}, "run_times": {"relaxation_and_ground_state": ["The learned potential PET-OMat, first guess at the structure, which DFT may not use (40 atoms): 11 s on 4 vCPUs (AMD EPYC).", "Our DFT code, r²SCAN single point, 10 runs: from 19 s (40 atoms, 4×4×4 k-mesh, light settings) to 4.2 min (80 atoms, 32 k-points, spin-polarised, light settings) on 16 vCPUs (Intel Xeon), summing to 11 min.", "Our DFT code, r²SCAN single point (40 atoms, 54 k-points, light settings): 60 s on 4 vCPUs (Intel Xeon).", "Our DFT code, r²SCAN relaxation, 2 runs (40 atoms): 26 s (54 k-points, 5 steps) and 38 s (128 k-points, 2 steps) on 16 vCPUs (Intel Xeon).", "Our DFT code, r²SCAN single point with band energies, 2 runs (40 atoms, 54 k-points, bands at 36 k-points): 29 to 34 s each on 16 vCPUs (Intel Xeon)."]}}